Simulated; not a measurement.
{"formula": "La4SnSbO", "space_group": "Cmcm", "property": "orbital make-up of the electronic states", "method": {"name": "r²SCAN+rVV10, with Löwdin's projections of the states", "program": "our DFT code", "known_error": "In our tests on 61 crystals, our DFT code and VASP agreed within 0.05 eV on a centre and 1 point on a share nine times in ten, but another choice of orbitals often changes a share by 10 to 60% of itself, and typically moves a centre by 0.1 eV, or by 0.3 for an early metal's d and 0.7 for a metal's p."}, "notes": ["Our DFT code projects the states on free atoms' orbitals, made orthogonal by Löwdin's method, and our own script averages over energy, so counts and shares are approximate.", "A shell's centre is the mean energy of the middle 80% of its filled states, over all its element's atoms, and its marks are the means around their 10% and 90% points. Its count includes its share of the bonds, so a formally empty shell has one too.", "What a shell has below the lowest energy that is counted, as in the 2s bands of N, O and F, is left out, so its count can be short.", "Energies are from the Fermi level, and states are counted down to −12 eV, or −17 for Sn 5s and Sb 5s. A shell may have gaps between its marks, so its centre is a mean and needn't be a level. Weight in a distant band can pull a mark far out, and the centre too.", "Densities of states are of both spins, and are converged to about 5%, except beside narrow peaks and in dips. Those at the Fermi level are averaged over about 0.1 eV, so beside a steep edge they take in its tail.", "The rest of the states lies in shells that aren't named, such as most elements' outer s, or in no orbital, as between the atoms. Most metals' empty p shells aren't projected on, so their neighbours' counts and shares take in part of that weight.", "The d shell of La is wide enough to take in part of the neighbours' states, so its weight in the filled states and at the Fermi level can be too high.", "The f shell of La is empty in the free atom, so its count is mixed in from other states, and its weight in the filled states and at the Fermi level depends much on the projection.", "These states are calculated without spin–orbit coupling, which would split Sb 5p and Sn 5p.", "The remaining notes are on the crystal's structure and ground state.", "r²SCAN+rVV10 can give a metal moments that are too large, or that the real one lacks, and can choose the wrong order."], "values": {"filled_shells": {"La 5d": {"electrons_per_atom": 1.9, "centre_eV": -2.05, "lower_mark_eV": -6.2, "upper_mark_eV": -0.2}, "La 4f": {"electrons_per_atom": 0.2, "centre_eV": -2.09, "lower_mark_eV": -5.3, "upper_mark_eV": -0.2}, "Sn 5s": {"electrons_per_atom": 1.3, "centre_eV": -6.95, "lower_mark_eV": -7.2, "upper_mark_eV": -6.3}, "Sn 5p": {"electrons_per_atom": 3.0, "centre_eV": -1.55, "lower_mark_eV": -2.6, "upper_mark_eV": -0.8}, "Sb 5s": {"electrons_per_atom": 1.5, "centre_eV": -9.25, "lower_mark_eV": -9.5, "upper_mark_eV": -8.9}, "Sb 5p": {"electrons_per_atom": 3.7, "centre_eV": -2.48, "lower_mark_eV": -3.2, "upper_mark_eV": -1.7}, "O 2p": {"electrons_per_atom": 4.7, "centre_eV": -5.1, "lower_mark_eV": -5.9, "upper_mark_eV": -4.2}}, "states_at_the_fermi_level_per_eV_per_atom": 0.57, "mean_states_per_eV_per_atom_in_ranges_from_the_fermi_level": {"−1.5 to 0 eV": 0.55, "−0.3 to 0 eV": 0.69, "0 to 0.3 eV": 0.55, "0 to 1.5 eV": 0.92}, "shares_at_the_fermi_level_percent": {"La 5d": 77, "La 4f": 8, "Sn 5p": 5, "Sb 5p": 2, "O 2p": 2, "the rest": 5}, "states_at_the_fermi_level_per_eV_per_atom_of_its_element": {"La 5d": 0.76, "La 4f": 0.082, "Sn 5s": 0.008, "Sn 5p": 0.22, "Sb 5s": 0.004, "Sb 5p": 0.083, "O 2p": 0.064}}, "structure": {"cell": {"a": 6.715, "b": 18.248, "c": 6.665}, "sites": [["La", "4c", 0, 0.0666, 0.25], ["La", "4c", 0, 0.423, 0.25], ["La", "8d", 0.25, 0.25, 0], ["Sn", "4c", 0, 0.8864, 0.25], ["Sb", "4c", 0, 0.6125, 0.25], ["O", "4c", 0, 0.2928, 0.25]], "relaxed_in": "r²SCAN+rVV10", "starting_structure": "a calculated one from the Alexandria database"}, "ground_state": {"method": "r²SCAN+rVV10", "program": "our DFT code", "energy_above_hull_meV_per_atom": 41, "magnetic_order": "ferromagnetic"}, "notes_on_the_results": {"notes": ["Within 1.5 eV of the Fermi level the density of states, per eV and atom and averaged over about 0.1 eV, is highest (1.95) at the upper end of that range. Within 1.5 eV of the Fermi level it is lowest (0.30) at −0.65 eV."]}, "run_times": {"this_property": ["Our DFT code, r²SCAN+rVV10 single point with density of states (14 atoms, 6×6×6 k-mesh, 1,210-point k-mesh for the density of states, spin-polarised): 3.0 min on 16 vCPUs (AMD EPYC)."]}}